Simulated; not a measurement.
{"formula": "La2Ni3PdGe4", "space_group": "P-4m2", "property": "orbital make-up of the electronic states", "method": {"name": "r²SCAN, with Löwdin's projections of the states", "program": "our DFT code", "known_error": "In our tests on 61 crystals, our DFT code and VASP agreed within 0.05 eV on a centre and 1 point on a share nine times in ten, but another choice of orbitals often changes a share by 10 to 60% of itself, and typically moves a centre by 0.1 eV, or by 0.3 for an early metal's d and 0.7 for a metal's p."}, "notes": ["Our DFT code projects the states on free atoms' orbitals, made orthogonal by Löwdin's method, and our own script averages over energy, so counts and shares are approximate.", "A shell's centre is the mean energy of the middle 80% of its filled states, over all its element's atoms, and its marks are the means around their 10% and 90% points. Its count includes its share of the bonds, so a formally empty shell has one too.", "Energies are from the Fermi level, and states are counted down to −12 eV, or −17 for La 5d, Ge 4s and Ge 4p. A shell may have gaps between its marks, so its centre is a mean and needn't be a level. Weight in a distant band can pull a mark far out, and the centre too.", "Densities of states are of both spins, and are converged to about 5%, except beside narrow peaks and in dips. Those at the Fermi level are averaged over about 0.1 eV, so beside a steep edge they take in its tail.", "The rest of the states lies in shells that aren't named, such as most elements' outer s, or in no orbital, as between the atoms. Most metals' empty p shells aren't projected on, so their neighbours' counts and shares take in part of that weight.", "The d shell of La is wide enough to take in part of the neighbours' states, so its weight in the filled states and at the Fermi level can be too high.", "The f shell of La is empty in the free atom, so its count is mixed in from other states, and its weight in the filled states and at the Fermi level depends much on the projection."], "values": {"filled_shells": {"La 5d": {"electrons_per_atom": 2.3, "centre_eV": -2.77, "lower_mark_eV": -8.4, "upper_mark_eV": -0.3}, "La 4f": {"electrons_per_atom": 0.2, "centre_eV": -1.93, "lower_mark_eV": -5.4, "upper_mark_eV": -0.3}, "Ni 3d": {"electrons_per_atom": 8.9, "centre_eV": -1.96, "lower_mark_eV": -3.3, "upper_mark_eV": -0.9}, "Pd 4d": {"electrons_per_atom": 9.2, "centre_eV": -3.63, "lower_mark_eV": -4.9, "upper_mark_eV": -1.8}, "Ge 4s": {"electrons_per_atom": 1.4, "centre_eV": -8.83, "lower_mark_eV": -10.5, "upper_mark_eV": -4.2}, "Ge 4p": {"electrons_per_atom": 2.9, "centre_eV": -3.13, "lower_mark_eV": -6.7, "upper_mark_eV": -0.6}}, "states_at_the_fermi_level_per_eV_per_atom": 0.6, "mean_states_per_eV_per_atom_in_ranges_from_the_fermi_level": {"−1.5 to 0 eV": 0.82, "−0.3 to 0 eV": 0.64, "0 to 0.3 eV": 0.53, "0 to 1.5 eV": 0.39}, "shares_at_the_fermi_level_percent": {"Ni 3d": 33, "Ge 4p": 28, "La 5d": 23, "Pd 4d": 6, "La 4f": 3, "Ge 4s": 3, "the rest": 5}, "states_at_the_fermi_level_per_eV_per_atom_of_its_element": {"La 5d": 0.68, "La 4f": 0.083, "Ni 3d": 0.66, "Pd 4d": 0.38, "Ge 4s": 0.04, "Ge 4p": 0.41}}, "structure": {"cell": {"a": 4.24, "c": 9.8}, "sites": [["La", "2g", 0, 0.5, 0.2553], ["Ni", "1a", 0, 0, 0], ["Ni", "2g", 0, 0.5, 0.6184], ["Pd", "1b", 0.5, 0.5, 0], ["Ge", "1c", 0.5, 0.5, 0.5], ["Ge", "1d", 0, 0, 0.5], ["Ge", "2g", 0, 0.5, 0.8651]], "relaxed_in": "r²SCAN", "starting_structure": "a calculated one from the Alexandria database"}, "ground_state": {"method": "r²SCAN", "program": "our DFT code", "energy_above_hull_meV_per_atom": 10, "magnetic_order": "none"}, "notes_on_the_results": {"notes": ["Within 1.5 eV of the Fermi level the density of states, per eV and atom and averaged over about 0.1 eV, is highest (1.44) at the lower end of that range. Within 1.5 eV of the Fermi level it is lowest (0.25) at +1.40 eV."]}, "run_times": {"this_property": ["Our DFT code, r²SCAN single point with density of states (10 atoms, 324 k-points, 1,792-point k-mesh for the density of states): 38 s on 16 vCPUs (AMD EPYC)."]}}